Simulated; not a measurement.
{"formula": "Ba4ZrTi3O12", "space_group": "I4mm", "property": "core-level binding energy in X-ray photoemission", "of": {"line": "Ti 2p3/2"}, "method": {"name": "HSE06 without the valence electrons' spin–orbit coupling, with a core electron taken out of one atom in a supercell of 80 atoms, and the valence electrons relaxed (ΔSCF)", "program": "dft", "known_error": "In our tests without moments, this calculation in HSE06 missed 25 measured lines of B to Ti by 0.45 eV on average, mostly on the low side."}, "notes": ["The hole leaves the supercell charged. The DFT code adds 0.39 eV for its periodic images, with the electrons' permittivity of 5.0 to 5.4 that it gives in r²SCAN.", "Counted from the valence band's top, an energy tells as much of that top as of the atom's charge, and a spectrum that is counted from the Fermi level would lie higher.", "The sites of Ti are numbered as the structure lists them, and a value without a site is the mean over its atoms.", "The energies are the calculation's own, with no measured line to set their scale. In the supercell, the DFT code's search for a lower state of the electrons was off. Satellites, vibrations and surfaces are left out.", "The remaining notes are on the crystal's structure and ground state.", "The gap in r²SCAN is typically 20 to 30% too narrow, by our tests."], "values": {"binding_energy_from_the_valence_band_top_eV": 455.54, "binding_energy_from_the_valence_band_top_by_site_eV": {"Ti1": 455.68, "Ti2": 455.46}, "counted_from": "the valence band's top"}, "structure": {"cell": {"a": 8.073, "c": 8.209}, "sites": [["Ba", "8c", 0.2493, 0.2493, 0], ["Zr", "2a", 0, 0, 0.2525], ["Ti", "2a", 0, 0, 0.7505], ["Ti", "4b", 0, 0.5, 0.2376], ["O", "2a", 0, 0, -0.0004], ["O", "2a", 0, 0, 0.5147], ["O", "4b", 0, 0.5, 0.0163], ["O", "8d", 0.2496, 0, 0.7561], ["O", "8d", 0.2585, 0, 0.2594]], "relaxed_in": "r²SCAN", "starting_structure": "an ordered model of a disordered alloy, made by putting other elements into a structure from the Materials Project or the Crystallography Open Database and relaxing it with the learned potential PET-OMat"}, "ground_state": {"method": "r²SCAN", "program": "dft", "energy_above_hull_meV_per_atom": 7, "magnetic_order": "none"}, "notes_on_the_results": {"notes": ["The same calculation in plain r²SCAN gives a mean of 458.30 eV. Part of that difference is the core's own, and alike in all of the element's crystals."]}, "run_times": {"this_property": ["HSE06 single point (20 atoms, 16 k-points): 23 s on 16 vCPUs (AMD EPYC).", "r²SCAN DFPT permittivity and Born charges with their ground state (20 atoms, 4×4×4 k-mesh, further k-points of its own for the field's response): 17 s on 16 vCPUs (AMD EPYC).", "pydefect, image-charge correction: 1 s on 4 vCPUs (Intel Xeon).", "HSE06 ΔSCF core-level binding energy from a ground state and a spin-polarised core-hole run, 2 runs (80 atoms, 4 k-points): 12 to 21 min each on 32 vCPUs (AMD EPYC).", "r²SCAN single point (20 atoms, 16 k-points): 12 s on 4 vCPUs (AMD EPYC).", "r²SCAN ΔSCF core-level binding energy from a ground state and a spin-polarised core-hole run, 2 runs (80 atoms, 4 k-points): 61 to 93 s each on 16 vCPUs (AMD EPYC).", "Together these used 19 vCPU-hours."]}}